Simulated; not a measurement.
{"material": "amorphous SiO₂/largely crystalline HfO₂ with an oxide layer of 75% Ca and 25% V", "family": "dipole layers between amorphous silica and largely crystalline hafnia", "design": {"dopant": "Ca", "codopant": "V", "share": 25}, "added_cations_1e14_per_cm2": {"Ca": 5.44, "V": 1.81}, "method": "Learned potentials made this structure. NEP89 quenched the two films, and PET-MAD relaxed them, and then, with every mass set to 25 u, melted the middle of the stack at 5000 K, held it at 3200 K for 4.5 ps, cooled it to 1400 K in 9 ps and then to 100 K, and relaxed it. r²SCAN at 500 eV (PAW, Γ point, dipole correction) then relaxed it for up to 12 steps, towards 0.12 eV/Å. Atoms tagged 0 stayed where the potentials put them, and those tagged 2 moved as one body. The undoped stacks' and crystalline oxides' values were calculated beforehand in the DFT code, with the same PAW files. A threshold shift is the vacuum step of a blank, which is the same stack with a layer of HfO₂, less this stack's.", "check_against_measurements": "This method missed its check: for six elements, differences between mean shifts were 0.32 V off, where 0.25 was allowed and predicting no change gives 0.44. That supports a large change's direction, and not its size. The other quantities are unchecked. No measured shift was compared for Ca. No measured shift was compared for V.", "limits": "There is no silicon channel, gate metal or fixed charge, and the layer was put at the interface by hand. The potentials have no explicit long-range electrostatics. PET-MAD's energies favour large dipoles more than r²SCAN's do, so it probably exaggerates differences between layers. The slab's free faces can set its gap. The melt's height is fixed by an assumed volume for each oxide, which the added thickness mostly repeats.", "note": "This is one small glass. Its step scatters from glass to glass by 0.6 to 1.2 V, depending on the layer, so only the mean of many is a prediction. A state's shares are as the DFT code divides it among the atoms, and another division would give other shares.", "zero_of_the_shifts": "The blank only adds HfO₂ to HfO₂, which should shift nothing, yet its vacuum step lies 0.26 ± 0.05 V from that of the stack with no layer, for an unknown cause. So the zero of these shifts is unsure by about that much, and those from the blank were mostly more negative than the measured ones.", "threshold_shift_of_all_cells_V": {"mean": -0.585, "standard_error": 0.078, "cells": 127, "mean_from_the_stack_with_no_layer": -0.326}, "r2SCAN": {"vacuum_step_hafnia_less_silica_eV": 0.196, "slab_gap_eV": 2.904, "highest_filled_state_shares": {"O": 0.95, "Si": 0.0, "Hf": 0.05, "Ca": 0.0, "V": 0.0}, "lowest_empty_state_shares": {"O": 0.28, "Si": 0.01, "Hf": 0.02, "Ca": 0.02, "V": 0.68}, "threshold_shift_V": -1.146, "largest_force_left_eV_per_angstrom": 0.119, "dopants": {"Ca": {"effective_coordination_number": 5.19, "oxygen_bond_angstrom": 2.376, "share_of_its_oxygens_on_Si": 0.52, "share_of_its_oxygens_on_Hf": 0.35}, "V": {"effective_coordination_number": 3.89, "oxygen_bond_angstrom": 1.709, "share_of_its_oxygens_on_Si": 0.12, "share_of_its_oxygens_on_Hf": 0.38}}, "Si_O_Si_bridges": 43, "oxygens_on_one_Si": 9, "O_O_bonds": 0}, "structure_from_the_learned_potentials": {"cell_angstrom": [10.5, 10.5, 29.0], "elements": "O O O O Si O O Si O O O Si O O Si O O Si O O O O O O O O O O Si O Si O Si O O Si O Si O O O O Si O Si O O Si O O Si Si Si O O Si O O O O O Si Si O Si Si O Si Si Si O O O O O O O O O O Hf Hf Hf Hf Hf O Hf O O Hf Hf O O O O O O O O Hf O O O Hf Hf O Hf O O Hf Hf O Hf O O Hf O O O O O O Hf O O Hf Hf Hf O O Hf Hf Hf O Hf O O O O O O O O O O Ca V Ca O O Ca O Ca O V O Ca O O O O O Ca", "tags": "0100001010110000100011001011011001110111011010101010100011111110001101102121212122212111221212222211221212211112222121111221121121112222111112211111111111111111111", "positions_angstrom": [[1.927, 1.31, 7.695], [8.422, 8.714, 13.266], [3.949, 4.829, 5.924], [0.362, 1.265, 5.574], [1.901, 1.433, 6.062], [4.692, 8.739, 5.44], [6.605, 6.185, 12.922], [2.369, 4.428, 6.054], [0.918, 10.309, 9.62], [0.579, 6.617, 7.498], [2.921, 4.847, 14.322], [5.638, 5.499, 11.861], [9.398, 4.539, 7.275], [5.057, 4.369, 8.125], [8.849, 8.543, 6.12], [2.846, 0.21, 5.548], [0.21, 9.255, 11.982], [0.757, 1.27, 8.812], [10.086, 7.746, 5.398], [2.122, 8.178, 5.919], [8.834, 0.62, 12.276], [10.037, 6.052, 12.046], [7.41, 8.107, 5.487], [7.438, 3.297, 8.5], [3.09, 1.332, 10.687], [5.612, 6.641, 6.734], [4.828, 8.016, 9.669], [2.477, 8.373, 10.855], [5.364, 5.053, 6.694], [9.068, 3.014, 13.236], [4.694, 1.228, 10.534], [6.166, 9.104, 7.558], [8.04, 3.655, 7.023], [2.562, 3.47, 12.085], [0.196, 5.105, 9.612], [8.969, 8.114, 9.31], [9.86, 1.13, 8.007], [9.891, 1.654, 13.054], [5.256, 0.865, 12.025], [1.0, 2.494, 9.831], [2.357, 2.89, 5.5], [8.528, 9.203, 10.43], [9.954, 6.197, 10.527], [6.804, 4.389, 6.213], [3.61, 3.722, 13.342], [1.598, 4.3, 7.51], [3.019, 10.441, 13.458], [5.981, 8.136, 6.25], [5.511, 10.118, 14.342], [1.528, 5.65, 5.299], [4.54, 10.255, 13.075], [9.491, 1.085, 6.42], [6.079, 3.825, 9.288], [8.904, 10.156, 5.968], [3.611, 9.394, 7.746], [0.962, 7.053, 5.981], [5.013, 4.171, 12.576], [0.104, 7.807, 9.862], [8.549, 6.613, 9.765], [4.691, 8.794, 12.258], [6.318, 4.941, 10.455], [9.02, 9.51, 12.048], [4.037, 7.9, 11.083], [8.875, 8.168, 7.694], [4.966, 9.235, 8.637], [0.256, 5.11, 8.013], [4.268, 6.373, 11.527], [1.867, 2.284, 11.233], [3.306, 9.262, 6.146], [1.034, 9.037, 10.596], [5.132, 0.084, 9.495], [8.444, 2.309, 6.2], [2.584, 6.552, 23.639], [2.816, 0.088, 20.008], [2.58, 1.303, 23.642], [9.735, 2.709, 16.397], [6.082, 8.992, 23.697], [9.622, 5.492, 20.11], [4.329, 1.342, 21.687], [1.88, 5.766, 17.026], [9.582, 5.181, 22.167], [4.332, 2.596, 23.271], [0.833, 7.844, 23.269], [0.618, 1.193, 16.295], [7.831, 7.845, 23.269], [7.323, 2.457, 17.701], [0.737, 6.199, 19.18], [9.412, 0.002, 20.092], [7.831, 1.345, 21.686], [0.832, 2.594, 23.27], [0.671, 2.282, 19.732], [2.582, 8.993, 23.701], [3.965, 8.205, 18.448], [0.834, 4.066, 21.881], [0.828, 1.344, 21.685], [2.582, 3.744, 23.699], [9.581, 6.549, 23.639], [7.829, 6.594, 21.684], [2.752, 2.762, 19.6], [2.565, 9.649, 18.254], [6.08, 6.551, 23.639], [9.582, 3.74, 23.692], [2.58, 5.806, 19.938], [2.584, 10.431, 22.172], [9.777, 9.444, 18.405], [6.082, 1.302, 23.642], [6.082, 5.181, 22.168], [2.986, 7.513, 15.012], [9.263, 7.523, 18.568], [7.884, 6.389, 19.466], [4.401, 1.484, 19.533], [7.832, 9.318, 21.881], [6.082, 10.431, 22.172], [9.582, 8.989, 23.692], [6.082, 3.743, 23.696], [7.781, 1.338, 19.55], [4.33, 6.592, 21.682], [9.28, 2.641, 19.715], [6.309, 7.728, 19.41], [9.961, 9.894, 16.484], [6.041, 5.299, 20.076], [4.332, 4.066, 21.882], [4.332, 7.843, 23.269], [0.743, 0.759, 18.368], [6.104, 2.631, 19.893], [7.832, 2.596, 23.27], [5.973, 9.25, 18.162], [6.064, 3.997, 18.412], [4.332, 9.316, 21.882], [4.44, 5.263, 18.03], [2.752, 3.924, 17.86], [4.451, 6.609, 19.534], [9.584, 10.431, 22.17], [0.836, 9.317, 21.883], [2.582, 5.18, 22.169], [7.831, 4.067, 21.88], [6.024, 0.087, 20.019], [10.492, 0.884, 14.377], [7.533, 1.415, 15.21], [7.804, 10.23, 18.11], [4.524, 2.745, 17.752], [9.582, 1.299, 23.642], [0.831, 6.592, 21.685], [0.876, 4.143, 18.744], [6.35, 8.48, 16.41], [1.405, 9.231, 14.322], [8.051, 2.737, 16.123], [5.378, 7.734, 14.512], [7.568, 5.208, 17.968], [7.427, 4.045, 15.267], [8.84, 5.344, 13.731], [2.179, 10.265, 16.327], [6.561, 2.428, 13.423], [2.1, 2.585, 16.524], [2.056, 6.117, 15.284], [4.456, 0.156, 17.896], [7.933, 9.718, 15.302], [4.231, 2.525, 14.176], [5.395, 2.583, 10.052], [0.747, 1.644, 12.154], [1.127, 8.312, 18.713], [0.549, 6.472, 14.725], [3.989, 1.166, 15.854]]}, "structure_after_r2SCAN": {"cell_angstrom": [10.5, 10.5, 29.0], "elements": "O O O O Si O O Si O O O Si O O Si O O Si O O O O O O O O O O Si O Si O Si O O Si O Si O O O O Si O Si O O Si O O Si Si Si O O Si O O O O O Si Si O Si Si O Si Si Si O O O O O O O O O O Hf Hf Hf Hf Hf O Hf O O Hf Hf O O O O O O O O Hf O O O Hf Hf O Hf O O Hf Hf O Hf O O Hf O O O O O O Hf O O Hf Hf Hf O O Hf Hf Hf O Hf O O O O O O O O O O Ca V Ca O O Ca O Ca O V O Ca O O O O O Ca", "tags": "0100001010110000100011001011011001110111011010101010100011111110001101102121212122212111221212222211221212211112222121111221121121112222111112211111111111111111111", "positions_angstrom": [[1.927, 1.31, 7.695], [8.26, 8.833, 13.096], [3.949, 4.829, 5.924], [0.362, 1.265, 5.574], [1.901, 1.433, 6.062], [4.692, 8.739, 5.44], [6.529, 6.186, 12.864], [2.369, 4.428, 6.054], [0.92, 10.3, 9.588], [0.579, 6.617, 7.498], [2.854, 4.821, 14.235], [5.586, 5.474, 11.81], [9.398, 4.539, 7.275], [5.057, 4.369, 8.125], [8.849, 8.543, 6.12], [2.846, 0.21, 5.548], [0.114, 9.25, 11.901], [0.757, 1.27, 8.812], [10.086, 7.746, 5.398], [2.122, 8.178, 5.919], [8.818, 0.71, 11.974], [9.932, 6.052, 12.03], [7.41, 8.107, 5.487], [7.438, 3.297, 8.5], [3.054, 1.386, 10.587], [5.612, 6.641, 6.734], [4.8, 7.983, 9.618], [2.413, 8.304, 10.776], [5.364, 5.053, 6.694], [9.03, 3.031, 13.094], [4.654, 1.213, 10.515], [6.166, 9.104, 7.558], [8.04, 3.655, 7.023], [2.53, 3.553, 11.951], [0.163, 5.108, 9.606], [8.921, 8.096, 9.289], [9.86, 1.13, 8.007], [9.824, 1.66, 12.906], [5.139, 0.771, 12.002], [0.94, 2.52, 9.796], [2.357, 2.89, 5.5], [8.45, 9.24, 10.306], [9.884, 6.181, 10.512], [6.804, 4.389, 6.213], [3.536, 3.703, 13.253], [1.598, 4.3, 7.51], [2.816, 10.28, 13.255], [5.981, 8.136, 6.25], [5.245, 9.996, 14.333], [1.528, 5.65, 5.299], [4.368, 10.144, 13.008], [9.491, 1.085, 6.42], [6.074, 3.8, 9.283], [8.904, 10.156, 5.968], [3.611, 9.394, 7.746], [0.962, 7.053, 5.981], [4.963, 4.158, 12.54], [0.039, 7.792, 9.838], [8.488, 6.6, 9.736], [4.622, 8.707, 12.184], [6.309, 4.915, 10.436], [8.931, 9.59, 11.905], [3.969, 7.833, 11.006], [8.875, 8.168, 7.694], [4.966, 9.235, 8.637], [0.256, 5.11, 8.013], [4.2, 6.303, 11.431], [1.838, 2.326, 11.174], [3.306, 9.262, 6.146], [0.986, 9.02, 10.556], [5.122, 0.08, 9.48], [8.444, 2.309, 6.2], [2.271, 6.184, 23.343], [2.524, -0.262, 19.716], [2.267, 0.934, 23.346], [9.503, 2.558, 16.256], [5.769, 8.624, 23.402], [9.3, 5.156, 19.825], [4.016, 0.974, 21.392], [1.609, 5.557, 16.851], [9.27, 4.812, 21.872], [4.019, 2.227, 22.976], [0.52, 7.476, 22.973], [0.354, 1.001, 16.119], [7.518, 7.476, 22.973], [7.008, 2.136, 17.404], [0.427, 5.92, 18.971], [9.075, -0.374, 19.803], [7.518, 0.976, 21.391], [0.519, 2.226, 22.974], [0.359, 2.032, 19.504], [2.27, 8.624, 23.405], [3.686, 7.892, 18.171], [0.521, 3.698, 21.585], [0.515, 0.975, 21.39], [2.27, 3.375, 23.403], [9.268, 6.18, 23.344], [7.516, 6.226, 21.389], [2.453, 2.451, 19.359], [2.293, 9.334, 17.97], [5.767, 6.183, 23.344], [9.269, 3.372, 23.397], [2.3, 5.448, 19.642], [2.272, 10.062, 21.877], [9.499, 9.13, 18.114], [5.769, 0.934, 23.346], [5.769, 4.813, 21.873], [2.789, 7.434, 15.004], [8.972, 7.208, 18.296], [7.59, 6.065, 19.179], [4.096, 1.16, 19.265], [7.519, 8.949, 21.586], [5.769, 10.063, 21.876], [9.27, 8.62, 23.397], [5.77, 3.374, 23.4], [7.484, 1.0, 19.266], [4.017, 6.224, 21.387], [8.959, 2.31, 19.474], [6.01, 7.398, 19.146], [9.741, 9.623, 16.204], [5.739, 4.962, 19.783], [4.019, 3.697, 21.586], [4.019, 7.475, 22.974], [0.422, 0.496, 18.149], [5.806, 2.29, 19.614], [7.52, 2.227, 22.974], [5.678, 8.935, 17.919], [5.763, 3.677, 18.141], [4.019, 8.947, 21.587], [4.167, 4.974, 17.736], [2.464, 3.676, 17.667], [4.164, 6.294, 19.258], [9.271, 10.062, 21.874], [0.523, 8.949, 21.587], [2.27, 4.812, 21.873], [7.519, 3.699, 21.585], [5.732, -0.26, 19.725], [10.287, 0.766, 14.194], [7.461, 1.279, 14.899], [7.518, 9.939, 17.783], [4.206, 2.447, 17.514], [9.269, 0.93, 23.346], [0.518, 6.223, 21.389], [0.567, 3.862, 18.497], [6.156, 8.141, 16.203], [1.129, 9.063, 14.182], [7.839, 2.569, 15.919], [5.13, 7.545, 14.393], [7.274, 4.877, 17.679], [7.198, 3.865, 15.038], [8.719, 5.244, 13.684], [1.912, 10.09, 16.097], [6.448, 2.395, 13.256], [1.817, 2.395, 16.279], [1.878, 6.024, 15.178], [4.179, -0.149, 17.619], [7.65, 9.57, 15.172], [4.09, 2.438, 14.021], [5.422, 2.549, 10.066], [0.766, 1.688, 12.142], [0.838, 8.014, 18.439], [0.396, 6.414, 14.572], [3.708, 0.997, 15.653]]}, "run_times": ["melt and quench of 2 cells with the learned potential PET-MAD, 64 runs (163 atoms): 2,409 to 5,309 s each on 4 vCPUs (AMD EPYC, Intel Xeon).", "r²SCAN relaxation, 127 runs (163 atoms): 123 to 1,104 s each on 16 vCPUs (AMD EPYC, Intel Xeon).", "HSE06 single point, 4 runs (163 atoms): 705 to 958 s each on 16 vCPUs (AMD EPYC, Intel Xeon)."]}